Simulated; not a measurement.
{"formula": "Ba2Ag2Au15", "space_group": "R-3m", "property": "relaxed structure and formation energy", "method": {"name": "r²SCAN", "program": "dft", "known_error": "On alloys and other crystals with few anions or none in our tests, it missed measured formation enthalpies by 0.05 eV per atom and volumes by 1.5% on average. Its competing phases and elements may have used any of our builds. Put on one zero, their energies agreed within 0.13 meV per atom in nine of ten, but about one magnetic run in fifty ended in another state."}, "notes": ["A learned potential took the relaxation's first steps, and DFT finished it. No distortion of lower symmetry was looked for, except any that an order of spins or orbitals brings, so the crystal may be unstable against one.", "The values with spin–orbit coupling rest on a further run, with no atom moved. All the others leave it out.", "The hull is built from a list of measured and predicted phases of these elements, in the same method. Most of those were relaxed by a learned potential and then loosely by DFT, which in a few left the potential's cell as it was.", "In our tests the cohesive energies of 22 transition metals missed by 0.4 eV per atom on average, and a compound carries its elements' errors in proportion.", "The states at the Fermi level are averaged over about 0.1 eV.", "A label such as Au1 counts that element's sites, in the structure's order.", "The formation energy is relative to bcc Ba, fcc Ag and fcc Au.", "Our list of phases has no other structure of this formula, so none was compared."], "structure": {"cell": {"a": 9.728, "c": 14.207}, "sites": [["Ba", "6c", 0, 0, 0.3413], ["Ag", "6c", 0, 0, 0.0966], ["Au", "9d", 0.5, 0, 0.5], ["Au", "18f", 0.2989, 0, 0], ["Au", "18h", 0.1662, 0.8338, 0.487]], "relaxed_in": "r²SCAN", "before_relaxation": {"source": "a calculated one from the Alexandria database", "space_group": "R-3m", "cell": {"a": 9.807, "c": 14.436}, "sites": [["Ba", "6c", 0, 0, 0.3409], ["Ag", "6c", 0, 0, 0.0965], ["Au", "9d", 0.5, 0, 0.5], ["Au", "18f", 0.2973, 0, 0], ["Au", "18h", 0.1658, 0.8342, 0.4863]]}}, "values": {"formation_energy_eV_per_atom": -0.324, "energy_above_hull_meV_per_atom": 6, "cohesive_energy_eV_per_atom": 3.54, "band_gap_eV": 0.0, "states_at_fermi_level_per_eV_per_atom": 0.2, "unenhanced_sommerfeld_coefficient_mJ_per_K2_per_mol_of_atoms": 0.48, "density_g_per_cm3": 14.74, "volume_Å3_per_atom": 20.43, "magnetic_order": "none", "formation_energy_with_spin_orbit_eV_per_atom": -0.325, "band_gap_with_spin_orbit_eV": 0.0, "states_at_fermi_level_with_spin_orbit_per_eV_per_atom": 0.23, "dimensions_of_bonding": 3, "is_polar": false, "nearest_neighbours_Å": {"Ag–Ag": 2.74, "Au–Au": 2.79, "Ba–Au": 3.42}, "neighbours": {"Ba": "18 Au at 3.42 to 3.75 Å and 1 Ag at 3.48 Å", "Ag": "1 Ag at 2.74 Å, 12 Au (3 at 2.98, 3 at 3.05 and 6 at 3.22 Å) and 1 Ba at 3.48 Å", "Au1": "8 Au (4 at 2.79 and 4 at 2.82 Å), 2 Ag at 2.98 Å and 2 Ba at 3.75 Å [icosahedron]", "Au2": "8 Au at 2.79 to 2.95 Å, 2 Ag at 3.22 Å and 2 Ba at 3.42 Å", "Au3": "8 Au (4 at 2.82, 2 at 2.93 and 2 at 2.95 Å), 1 Ag at 3.05 Å and 3 Ba (1 at 3.48, 1 at 3.63 and 1 at 3.71 Å) [distorted icosahedron]"}, "lowest_mixture_of_other_formulas": [{"formula": "BaAu5", "space_group": "P6/mmm", "share_of_atoms": 0.632, "formation_energy_eV_per_atom": -0.486, "structure_is_from": "the Materials Project"}, {"formula": "AgAu3", "space_group": "Pm-3m", "share_of_atoms": 0.281, "formation_energy_eV_per_atom": -0.06, "structure_is_from": "the Materials Project"}, {"formula": "Ag2Au3", "space_group": "P4/m", "share_of_atoms": 0.088, "formation_energy_eV_per_atom": -0.071, "structure_is_from": "OQMD"}], "energy_above_that_mixture_meV_per_atom": 6}, "notes_on_the_results": {"notes": ["The relaxed crystal is itself among the listed phases, one from Alexandria.", "No lower state came from starting with parallel spins."]}, "run_times": {"relaxation_and_ground_state": ["The learned potential PET-MAD, first guess at the structure, which DFT may not use (19 atoms): 15 s on 4 vCPUs (AMD EPYC).", "r²SCAN single point, 2 runs (19 atoms): 35 s (108 k-points, light settings) and 42 s (3×3×3 k-mesh, spin-polarised) on 4 vCPUs (Intel Xeon).", "r²SCAN single point, 3 runs (19 atoms): from 13 s (256 k-points) to 17 s (108 k-points, spin-polarised, light settings) on 16 vCPUs (Intel Xeon), summing to 44 s.", "r²SCAN relaxation, 2 runs (19 atoms, 5 steps): 22 s (108 k-points) and 34 s (256 k-points) on 16 vCPUs (Intel Xeon).", "r²SCAN single point with band energies (19 atoms, 112 k-points, bands at 101 k-points): 45 s on 16 vCPUs (Intel Xeon).", "r²SCAN single point with density of states (19 atoms, 50 k-points, 400-point k-mesh for the density of states): 29 s on 16 vCPUs (Intel Xeon).", "r²SCAN+SOC single point with density of states (19 atoms, 50 k-points, 400-point k-mesh for the density of states): 68 s on 16 vCPUs (Intel Xeon).", "Together these used 71 vCPU-minutes."]}}